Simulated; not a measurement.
{"formula": "MnS6Br2", "space_group": "C2/m", "property": "relaxed structure and formation energy", "method": {"name": "r²SCAN+rVV10", "program": "dft", "known_error": "On layered crystals in our tests, it missed measured formation enthalpies by 0.08 eV per atom and volumes by 1.9% on average. Its competing phases and elements may have used any of our builds. Put on one zero, their energies agreed within 0.13 meV per atom in nine of ten, but about one magnetic run in fifty ended in another state."}, "notes": ["A learned potential took the relaxation's first steps, and DFT finished it. No distortion of lower symmetry was looked for, except any that an order of spins or orbitals brings, so the crystal may be unstable against one.", "The hull is built from a list of measured and predicted phases of these elements, in the same method. Most of those were relaxed by a learned potential and then loosely by DFT, which in a few left the potential's cell as it was.", "In our tests the cohesive energies of 22 transition metals missed by 0.4 eV per atom on average, and a compound carries its elements' errors in proportion.", "A label such as S1 counts that element's sites, in the structure's order.", "Our list of phases has no other structure of this formula, so none was compared.", "Its gap is called direct or indirect in the zone of the magnetic cell, which is twice as large as the crystal's primitive cell and folds its bands.", "Without a U, the gap in r²SCAN+rVV10 of a compound with moments on an open d shell can be several times too narrow.", "r²SCAN+rVV10 can choose the wrong magnetic order, or give one to a crystal that really has none."], "values": {"formation_energy_eV_per_atom": -0.36, "energy_above_hull_meV_per_atom": 46, "cohesive_energy_eV_per_atom": 3.13, "band_gap_eV": 2.0, "gap_is_direct": false, "least_direct_gap_eV": 2.13, "density_g_per_cm3": 3.14, "volume_Å3_per_atom": 23.88, "magnetic_order": "antiferromagnetic", "kind_of_order_is_decided_in_this_method": true, "net_moment_μB_per_formula_unit": 0.0, "dimensions_of_bonding": 2, "is_polar": false, "nearest_neighbours_Å": {"S–S": 2.07, "Mn–S": 2.6, "Mn–Br": 2.66}, "neighbours": {"Mn": "2 S at 2.60 Å and 4 Br at 2.66 Å [MnS₂Br₄ octahedron, angles 84 to 96°]", "S1": "2 S at 2.08 Å (106° apart) and 1 Mn at 2.60 Å", "S2": "2 S at 2.07 and 2.08 Å (100° apart)", "Br": "2 Mn at 2.66 Å (95° apart)"}, "shortest_distances_of_other_pairs_Å": {"Mn–Mn": 3.92}, "lowest_mixture_of_other_formulas": [{"formula": "S", "share_of_atoms": 0.667}, {"formula": "MnBr2", "space_group": "P-3m1", "share_of_atoms": 0.333, "formation_energy_eV_per_atom": -1.219, "structure_is_from": "the Materials Project"}], "energy_above_that_mixture_meV_per_atom": 46}, "structure": {"cell": {"a": 8.624, "b": 12.737, "c": 3.919, "beta": 93.05}, "sites": [["Mn", "2a", 0, 0, 0], ["S", "4i", 0.2981, 0, 0.133], ["S", "8j", 0.1121, 0.3692, 0.1071], ["Br", "4h", 0, 0.1413, 0.5]], "relaxed_in": "r²SCAN+rVV10", "before_relaxation": {"source": "a calculated one from the Alexandria database", "space_group": "C2/m", "cell": {"a": 8.846, "b": 13.445, "c": 4.011, "beta": 92.13}, "sites": [["Mn", "2a", 0, 0, 0], ["S", "4i", 0.2973, 0, 0.1281], ["S", "8j", 0.1082, 0.3767, 0.1053], ["Br", "4h", 0, 0.1326, 0.5]]}}, "notes_on_the_results": {"notes": ["Through its 2 S and 4 Br, Mn shares edges with 2 Mn.", "The strongest bonds, judged by their lengths, form layers, and the shortest contact between those is S–Br at 3.45 Å.", "The formation energy is relative to antiferromagnetic δ-Mn (lower in r²SCAN+rVV10 than its usual form), orthorhombic S₈ and solid Br₂."]}, "run_times": {"relaxation_and_ground_state": ["The learned potential PET-OMat, first guess at the structure, which DFT may not use (9 atoms): 11 s on 4 vCPUs (AMD EPYC).", "r²SCAN+rVV10 single point, 5 runs (9 atoms, spin-polarised): from 8 s (54 k-points, light settings) to 16 s (45 k-points) on 4 vCPUs (Intel Xeon), summing to 51 s.", "r²SCAN+rVV10 single point, 5 runs (18 atoms, spin-polarised, light settings): from 4 s (3×3×3 k-mesh) to 13 s (24 k-points) on 16 vCPUs (Intel Xeon), summing to 48 s.", "r²SCAN+rVV10 relaxation, 4 runs (spin-polarised): from 10 s (9 atoms, 45 k-points, 9 steps) to 25 s (18 atoms, 100 k-points, 5 steps) on 16 vCPUs (Intel Xeon), summing to 70 s.", "r²SCAN+rVV10 single point with band energies, 2 runs (18 atoms, 100 k-points, spin-polarised): 15 s (bands at 10 k-points) and 33 s (bands at 45 k-points) on 16 vCPUs (Intel Xeon).", "Together these used 48 vCPU-minutes."]}}